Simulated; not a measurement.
{"material": "amorphous SiO₂/largely crystalline HfO₂ with an oxide layer of 75% Lu and 25% Ba", "family": "dipole layers between amorphous silica and largely crystalline hafnia", "design": {"dopant": "Lu", "codopant": "Ba", "share": 25}, "added_cations_1e14_per_cm2": {"Ba": 1.81, "Lu": 5.44}, "method": "Learned potentials made this structure. NEP89 quenched the two films, and PET-MAD relaxed them, and then, with every mass set to 25 u, melted the middle of the stack at 5000 K, held it at 3200 K for 4.5 ps, cooled it to 1400 K in 9 ps and then to 100 K, and relaxed it. r²SCAN at 500 eV (PAW, Γ point, dipole correction) then relaxed it for up to 12 steps, towards 0.12 eV/Å. Atoms tagged 0 stayed where the potentials put them, and those tagged 2 moved as one body. The undoped stacks' and crystalline oxides' values were calculated beforehand in the DFT code, with the same PAW files. A threshold shift is the vacuum step of a blank, which is the same stack with a layer of HfO₂, less this stack's.", "check_against_measurements": "This method missed its check: for six elements, differences between mean shifts were 0.32 V off, where 0.25 was allowed and predicting no change gives 0.44. That supports a large change's direction, and not its size. The other quantities are unchecked. No measured shift was compared for Ba. No measured shift was compared for Lu.", "limits": "There is no silicon channel, gate metal or fixed charge, and the layer was put at the interface by hand. The potentials have no explicit long-range electrostatics. PET-MAD's energies favour large dipoles more than r²SCAN's do, so it probably exaggerates differences between layers. The slab's free faces can set its gap. The melt's height is fixed by an assumed volume for each oxide, which the added thickness mostly repeats.", "note": "This is one small glass. Its step scatters from glass to glass by 0.6 to 1.2 V, depending on the layer, so only the mean of many is a prediction. A state's shares are as the DFT code divides it among the atoms, and another division would give other shares.", "zero_of_the_shifts": "The blank only adds HfO₂ to HfO₂, which should shift nothing, yet its vacuum step lies 0.26 ± 0.05 V from that of the stack with no layer, for an unknown cause. So the zero of these shifts is unsure by about that much, and those from the blank were mostly more negative than the measured ones.", "threshold_shift_of_all_cells_V": {"mean": -0.548, "standard_error": 0.073, "cells": 128, "mean_from_the_stack_with_no_layer": -0.284}, "r2SCAN": {"vacuum_step_hafnia_less_silica_eV": -1.099, "slab_gap_eV": 4.133, "highest_filled_state_shares": {"O": 0.94, "Si": 0.0, "Hf": 0.03, "Lu": 0.02, "Ba": 0.01}, "lowest_empty_state_shares": {"O": 0.41, "Si": 0.0, "Hf": 0.58, "Lu": 0.01, "Ba": 0.0}, "threshold_shift_V": 0.092, "largest_force_left_eV_per_angstrom": 0.092, "dopants": {"Ba": {"effective_coordination_number": 4.95, "oxygen_bond_angstrom": 2.681, "share_of_its_oxygens_on_Si": 0.5, "share_of_its_oxygens_on_Hf": 0.5}, "Lu": {"effective_coordination_number": 5.33, "oxygen_bond_angstrom": 2.208, "share_of_its_oxygens_on_Si": 0.54, "share_of_its_oxygens_on_Hf": 0.54}}, "Si_O_Si_bridges": 40, "oxygens_on_one_Si": 16, "O_O_bonds": 0}, "structure_from_the_learned_potentials": {"cell_angstrom": [10.5, 10.5, 29.0], "elements": "O Si O Si O O O O O O Si O Si O O O O Si O Si O O O Si O O Si O O O O Si Si Si O O Si O Si O O O O O O O Si Si Si O Si O Si Si O Si O O O O Si O Si Si O O O O O O Si O O Hf O O Hf Hf Hf Hf O Hf O O Hf O Hf Hf Hf Hf O Hf O O O Hf O O Hf Hf O O O O O O O O O O O Hf Hf O O O O O Hf O Hf Hf O Hf Hf O O O Hf O O O O O O O Hf O O O O O O O O O O Lu Lu O Lu Lu O Lu Lu Ba O O O Ba O O O", "tags": "0111001110100100101001000110011000001110001100011101000001111011111110112112122221121222211112211221122221221212112122212112111222211211111212111111111111111111111", "positions_angstrom": [[3.092, 1.121, 7.589], [0.413, 7.123, 11.996], [5.361, 5.834, 9.77], [7.349, 8.411, 11.061], [2.183, 6.984, 5.798], [3.866, 6.94, 7.839], [1.637, 2.136, 9.672], [10.043, 8.602, 9.433], [3.774, 9.626, 12.75], [9.058, 6.115, 8.507], [4.735, 8.377, 12.889], [5.565, 9.463, 7.431], [1.804, 0.98, 8.555], [8.956, 3.646, 17.498], [3.583, 2.873, 5.775], [0.832, 9.074, 6.437], [0.911, 8.645, 11.605], [8.568, 6.41, 6.997], [1.806, 10.044, 9.39], [7.041, 9.083, 7.992], [3.903, 4.361, 8.072], [10.485, 6.344, 10.638], [1.005, 6.893, 8.11], [4.42, 4.039, 6.558], [9.868, 6.897, 6.107], [7.582, 6.842, 10.886], [9.19, 1.423, 15.189], [9.535, 0.22, 5.428], [8.294, 2.97, 8.058], [1.65, 6.189, 12.518], [6.048, 8.787, 12.002], [8.001, 0.454, 5.961], [0.483, 0.132, 6.163], [3.167, 1.306, 5.984], [6.786, 10.088, 5.223], [8.024, 4.979, 6.374], [3.047, 5.878, 11.727], [10.081, 0.381, 15.966], [6.828, 10.499, 15.387], [7.524, 7.674, 7.239], [7.779, 2.079, 5.783], [0.487, 0.898, 7.61], [7.034, 9.026, 9.596], [9.849, 7.209, 13.174], [7.997, 10.326, 7.49], [5.934, 3.531, 6.765], [3.774, 6.914, 6.194], [8.179, 2.936, 9.721], [0.454, 2.114, 10.825], [1.313, 10.006, 14.304], [7.532, 3.424, 6.706], [6.262, 5.237, 12.324], [3.947, 5.738, 8.945], [5.308, 9.598, 5.834], [4.627, 8.132, 5.483], [0.841, 7.464, 6.586], [4.285, 0.281, 5.416], [8.438, 9.296, 11.873], [9.713, 2.981, 10.261], [10.455, 0.513, 10.893], [0.535, 9.602, 10.311], [4.343, 5.45, 5.73], [10.265, 6.977, 9.177], [6.6, 5.515, 10.783], [7.479, 4.336, 10.156], [4.097, 7.044, 12.173], [3.543, 4.541, 12.467], [2.836, 5.824, 10.129], [8.955, 0.938, 13.631], [1.712, 0.873, 5.352], [10.258, 3.798, 16.577], [7.658, 1.386, 15.812], [3.74, 3.087, 21.77], [3.128, 0.182, 14.279], [3.48, 10.12, 16.131], [8.94, 8.333, 23.725], [2.005, 6.055, 16.528], [10.237, 3.082, 23.353], [2.326, 8.335, 22.252], [4.989, 3.083, 23.354], [6.46, 10.083, 21.962], [8.337, 8.312, 16.962], [3.503, 3.177, 18.447], [8.989, 6.582, 21.767], [9.9, 10.292, 19.715], [8.94, 1.335, 23.724], [10.237, 6.582, 23.352], [10.238, 10.082, 23.353], [7.574, 1.332, 22.249], [10.142, 6.458, 19.71], [2.643, 8.269, 20.211], [4.849, 3.057, 19.797], [6.531, 3.054, 18.797], [8.989, 10.081, 21.767], [3.691, 8.335, 23.728], [4.515, 8.332, 16.681], [3.816, 6.539, 17.572], [3.69, 4.839, 23.729], [2.324, 4.836, 22.253], [3.28, 6.446, 19.536], [8.744, 6.781, 18.325], [0.881, 4.833, 23.775], [3.69, 1.336, 23.727], [8.94, 4.834, 23.725], [1.212, 6.584, 21.964], [10.07, 8.173, 16.023], [8.991, 3.083, 21.766], [6.134, 8.332, 23.773], [10.282, 1.82, 19.399], [6.462, 3.082, 21.964], [6.112, 9.997, 16.756], [4.988, 10.082, 23.354], [1.446, 3.111, 19.28], [10.36, 4.392, 19.731], [6.133, 1.332, 23.775], [6.348, 4.651, 15.059], [1.211, 3.083, 21.965], [1.212, 10.085, 21.965], [7.575, 4.832, 22.249], [7.881, 1.156, 20.109], [2.324, 1.334, 22.253], [6.767, 6.51, 19.223], [1.125, 3.316, 17.294], [7.574, 8.333, 22.25], [3.133, 10.168, 19.618], [2.462, 7.841, 15.959], [10.293, 8.384, 20.101], [3.74, 10.084, 21.769], [4.988, 6.582, 23.353], [6.461, 6.582, 21.962], [3.74, 6.586, 21.769], [6.985, 8.278, 20.097], [8.598, 9.77, 18.263], [0.882, 8.333, 23.777], [7.816, 4.992, 20.129], [6.44, 7.402, 17.333], [8.587, 3.122, 19.438], [2.312, 1.463, 20.212], [4.85, 0.991, 19.669], [0.882, 1.332, 23.777], [2.429, 4.767, 20.209], [6.133, 4.832, 23.775], [5.102, 5.454, 19.652], [4.474, 9.074, 18.545], [3.105, 4.982, 15.207], [5.966, 0.423, 14.088], [3.214, 2.12, 14.381], [6.472, 10.213, 19.129], [9.804, 9.25, 13.962], [0.184, 5.206, 15.86], [7.347, 0.589, 12.274], [2.06, 3.655, 13.733], [7.852, 9.241, 15.078], [4.911, 5.573, 14.006], [1.187, 9.558, 16.53], [5.195, 2.874, 16.346], [1.338, 6.422, 18.482], [1.317, 10.115, 18.611], [9.872, 2.918, 15.183], [8.444, 4.952, 13.809], [7.429, 1.762, 10.558], [5.017, 7.834, 14.427], [0.945, 2.705, 12.222]]}, "structure_after_r2SCAN": {"cell_angstrom": [10.5, 10.5, 29.0], "elements": "O Si O Si O O O O O O Si O Si O O O O Si O Si O O O Si O O Si O O O O Si Si Si O O Si O Si O O O O O O O Si Si Si O Si O Si Si O Si O O O O Si O Si Si O O O O O O Si O O Hf O O Hf Hf Hf Hf O Hf O O Hf O Hf Hf Hf Hf O Hf O O O Hf O O Hf Hf O O O O O O O O O O O Hf Hf O O O O O Hf O Hf Hf O Hf Hf O O O Hf O O O O O O O Hf O O O O O O O O O O Lu Lu O Lu Lu O Lu Lu Ba O O O Ba O O O", "tags": "0111001110100100101001000110011000001110001100011101000001111011111110112112122221121222211112211221122221221212112122212112111222211211111212111111111111111111111", "positions_angstrom": [[3.092, 1.121, 7.589], [0.421, 7.119, 11.963], [5.371, 5.859, 9.726], [7.39, 8.362, 11.016], [2.183, 6.984, 5.798], [3.866, 6.94, 7.839], [1.619, 2.142, 9.654], [10.042, 8.604, 9.404], [3.791, 9.657, 12.502], [9.058, 6.115, 8.507], [4.708, 8.391, 12.732], [5.565, 9.463, 7.431], [1.804, 0.98, 8.555], [8.949, 3.687, 17.208], [3.583, 2.873, 5.775], [0.832, 9.074, 6.437], [0.916, 8.642, 11.569], [8.568, 6.41, 6.997], [1.825, 10.037, 9.37], [7.041, 9.083, 7.992], [3.903, 4.361, 8.072], [10.499, 6.333, 10.613], [1.005, 6.893, 8.11], [4.42, 4.039, 6.558], [9.868, 6.897, 6.107], [7.62, 6.798, 10.848], [9.14, 1.479, 14.899], [9.535, 0.22, 5.428], [8.294, 2.97, 8.058], [1.653, 6.2, 12.499], [6.09, 8.748, 11.94], [8.001, 0.454, 5.961], [0.483, 0.132, 6.163], [3.167, 1.306, 5.984], [6.786, 10.088, 5.223], [8.024, 4.979, 6.374], [3.029, 5.856, 11.684], [10.042, 0.416, 15.637], [6.815, 10.538, 15.18], [7.524, 7.674, 7.239], [7.779, 2.079, 5.783], [0.487, 0.898, 7.61], [7.03, 9.008, 9.582], [9.832, 7.24, 13.103], [7.997, 10.326, 7.49], [5.934, 3.531, 6.765], [3.774, 6.914, 6.194], [8.157, 2.92, 9.693], [0.436, 2.108, 10.806], [1.378, 10.158, 14.039], [7.532, 3.424, 6.706], [6.226, 5.229, 12.257], [3.947, 5.738, 8.945], [5.308, 9.598, 5.834], [4.627, 8.132, 5.483], [0.841, 7.464, 6.586], [4.285, 0.281, 5.416], [8.475, 9.279, 11.774], [9.671, 2.951, 10.267], [10.469, 0.5, 10.869], [0.544, 9.597, 10.275], [4.343, 5.45, 5.73], [10.265, 6.977, 9.164], [6.595, 5.502, 10.734], [7.463, 4.319, 10.118], [4.081, 7.043, 12.056], [3.518, 4.527, 12.418], [2.807, 5.799, 10.089], [8.864, 1.004, 13.357], [1.712, 0.873, 5.352], [10.252, 3.803, 16.293], [7.635, 1.44, 15.568], [3.726, 3.074, 21.442], [3.214, 0.268, 14.046], [3.488, 10.221, 15.916], [8.926, 8.321, 23.396], [1.943, 6.213, 16.256], [10.223, 3.069, 23.024], [2.312, 8.322, 21.923], [4.975, 3.07, 23.026], [6.447, 10.07, 21.634], [8.401, 8.318, 16.675], [3.496, 3.147, 18.128], [8.976, 6.569, 21.438], [9.908, 10.278, 19.412], [8.926, 1.323, 23.396], [10.223, 6.569, 23.024], [10.224, 10.069, 23.025], [7.56, 1.32, 21.92], [10.079, 6.424, 19.419], [2.625, 8.271, 19.891], [4.823, 3.061, 19.498], [6.518, 3.071, 18.516], [8.975, 10.069, 21.439], [3.677, 8.323, 23.399], [4.514, 8.392, 16.423], [3.775, 6.626, 17.283], [3.677, 4.826, 23.4], [2.311, 4.823, 21.924], [3.256, 6.444, 19.236], [8.746, 6.751, 17.969], [0.867, 4.82, 23.446], [3.677, 1.323, 23.399], [8.927, 4.822, 23.397], [1.198, 6.572, 21.635], [10.148, 8.229, 15.774], [8.977, 3.07, 21.438], [6.12, 8.319, 23.444], [10.273, 1.81, 19.078], [6.448, 3.069, 21.635], [6.088, 10.083, 16.543], [4.974, 10.069, 23.025], [1.442, 3.087, 18.953], [10.383, 4.376, 19.421], [6.119, 1.32, 23.447], [6.352, 4.717, 14.972], [1.198, 3.07, 21.637], [1.198, 10.072, 21.636], [7.561, 4.82, 21.921], [7.874, 1.152, 19.799], [2.31, 1.321, 21.924], [6.759, 6.497, 18.846], [1.095, 3.228, 16.964], [7.56, 8.32, 21.921], [3.144, 10.168, 19.316], [2.466, 7.967, 15.659], [10.276, 8.358, 19.772], [3.726, 10.071, 21.44], [4.974, 6.569, 23.024], [6.447, 6.57, 21.634], [3.726, 6.573, 21.44], [7.006, 8.235, 19.767], [8.605, 9.776, 17.964], [0.869, 8.32, 23.448], [7.845, 5.016, 19.792], [6.448, 7.46, 17.002], [8.576, 3.111, 19.131], [2.31, 1.461, 19.897], [4.854, 1.001, 19.38], [0.869, 1.319, 23.448], [2.452, 4.737, 19.884], [6.119, 4.819, 23.446], [5.094, 5.466, 19.303], [4.513, 9.08, 18.307], [3.088, 5.057, 15.081], [5.874, 0.449, 13.925], [3.255, 2.196, 14.206], [6.473, 10.196, 18.84], [9.848, 9.368, 13.705], [0.211, 5.194, 15.56], [7.226, 0.528, 12.092], [1.983, 3.7, 13.719], [7.844, 9.3, 14.84], [4.894, 5.606, 13.936], [1.22, 9.691, 16.236], [5.179, 2.831, 16.11], [1.311, 6.407, 18.21], [1.312, 10.13, 18.326], [9.841, 2.958, 14.89], [8.431, 5.03, 13.676], [7.348, 1.733, 10.423], [4.996, 7.894, 14.279], [0.928, 2.719, 12.185]]}, "run_times": ["melt and quench of 2 cells with the learned potential PET-MAD, 64 runs (163 atoms): 1,997 to 6,034 s each on 4 vCPUs (AMD EPYC, Intel Xeon).", "r²SCAN relaxation, 128 runs (163 atoms): 150 to 2,032 s each on 16 vCPUs (AMD EPYC, Intel Xeon).", "HSE06 single point, 4 runs (163 atoms): 460 to 1,134 s each on 16 vCPUs (AMD EPYC, Intel Xeon)."]}